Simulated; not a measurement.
{"formula": "BP", "crystal": "BP", "space_group": "F-43m", "property": "how much a point defect lowers the lattice thermal conductivity", "of": {"defect": "F between the atoms", "charge": 1, "unpaired_electrons": 0, "masses_amu": {"F": 19.0}, "1e20_per_cm3_as_percent_of_the_atoms": 0.12}, "series": ["Defects between the atoms in BP, at a charge of +1, as scatterers of heat", "F between the atoms in BP, at each charge, as a scatterer of heat", "F between the atoms in different crystals, at a charge of +1, as a scatterer of heat"], "method": {"programs": "VASP 6.6.1 for the forces, phono3py 4.13 for three-phonon scattering and the Boltzmann equation, FourPhonon 1.3 for four-phonon scattering, and our own scripts for the sum over the three lowest branches, isotope scattering (by Tamura's formula), relaxations, force constants and T-matrix", "steps": ["The defect's spin and starting structure were taken from a separate search of ours in VASP, among several structures. By that search's energies in r²SCAN, set against HSE06's band edges, this is its stable charge for Fermi levels from 0 to 1.13 eV above the valence-band top, in a gap of 1.96 eV.", "It was relaxed in r²SCAN in supercells of 64 and 216 sites, and from r²SCAN's structure in HSE06 and in PBEsol in 64, each at that method's own lattice constants, in a uniform background charge. Since one k-point can distort a defect in the small supercell, r²SCAN relaxed it there with 4 symmetric ones, and the force that one alone then leaves was taken out of the other two methods' relaxations. Its distances and stretching constants are given for the large supercell in r²SCAN, and for the small one in the other two.", "In each of those, force constants were calculated for the guest and its first neighbours, and for any far-moved or spin-bearing atoms and their neighbours, by moves of ±0.02 Å, with symmetry used for equivalent atoms. HSE06 and PBEsol take the change from the small supercell to the large one from r²SCAN. Further out, to about 9 Å, the change in the force constants comes from the defect's strain and the pure crystal's third-order constants.", "Each phonon's rate of scattering is the T-matrix's, which holds to all orders for one defect in an endless crystal (after Mingo and others, 2010). It's averaged over the defect's orientations, multiplied by the concentration, and added to the phonon's other rates. A rate that is given for a frequency is a weighted mean over the phonons within about 12% of it, each scaled to it as the fourth power (or within about 20% and as the square, for the pure crystal's). So near a sharp resonance it can be far from the rate at that very frequency. Mass and bonds interfere, so their separate parts don't add up to the whole. A resonance here is a frequency at which one scattering channel's phase shift rises through an odd multiple of π/2, where that channel scatters as strongly as it can. It may be sharp or very broad, and is counted only if the shift goes on by at least 0.1π before it falls back. The shifts are found with the crystal's spectrum smoothed over about 0.2% of its highest frequency, so a resonance that needs a sharper feature of that spectrum, such as a flat band's edge, isn't counted. In 200 tests on coarser grids of frequencies and wavevectors, 96% gave the same result within 3%. In the others the lowest resonance moved by up to 60%, or was found on only one grid.", "The pure crystal was relaxed in each method, at 0 K and with no thermal expansion. HSE06's was relaxed in r²SCAN with the hybrid's change in the forces and stress added, as found in a supercell of 64 atoms.", "Its harmonic force constants come from moving each atom by ±0.02 Å, in r²SCAN in a supercell of 216 atoms. HSE06's and PBEsol's are those, plus the method's own difference from r²SCAN in 64 atoms. Each supercell has one k-point, away from Γ, and a cutoff of 420 eV. The dipoles' long-range part has VASP's Born charges in PBEsol, and the electronic permittivity in r²SCAN from our DFT code.", "Its third- and fourth-order constants were fitted to the forces in small, randomly shaken supercells, in r²SCAN and in PBEsol. HSE06 has no fit of its own. It takes r²SCAN's, with the third order multiplied by 1.04, the ratio of the two methods' cubic forces in one shaken supercell.", "The conductivity is the lattice's alone, with three-phonon, four-phonon and natural isotope scattering, and is a mean over directions unless one is named. Relaxation times were summed over a mesh of 29,791 wavevectors, except in the three lowest branches, which our own script summed over 6,000 distinct ones that crowd towards Γ. There the three- and four-phonon rates are interpolated, with the three-phonon ones near Γ calculated on meshes two and four times as fine. For longer waves than were calculated, both are taken to fall as the square of the frequency. What the full solution of the Boltzmann equation adds to the relaxation times' result was taken from a mesh of 9,261 wavevectors, and the tunnelling between branches was added."], "known_error": "This method missed our pass mark against measurements at 300 K. For 11 impurities that give few free carriers, r²SCAN's added thermal resistivity is typically off by a factor of 1.6, either way, where the mark was 1.5. The worst three are off by 2.5 to 3, and the conductivity itself typically by 22%. Of 21 pairs of their samples that differ clearly, 15 are in the right order. A twelfth impurity gave no result. No interstitial is in that check. It's much worse for dopants that give free carriers. For five in Si, 3C-SiC and GaN, the measured added resistivity is typically four times r²SCAN's, and can be far more, probably because the carriers' own scattering is left out. So these values aren't those of a crystal with that many free carriers. The change in the force constants is cut off beyond the nearest atoms, in every method alike. Against r²SCAN's own forces for a frozen sound wave, on ten dopants, that put the bonds' part of the scattering off by about 10% in the middle of the acoustic band, and by a typical factor of 1.5 (2.7 at worst) at the lowest frequencies tested, either way. Against published calculations of 12 defects, r²SCAN's added resistivity is within 40% for nine. For three shallow dopants it's about two to four times smaller than theirs, which we haven't explained."}, "results": {"r²SCAN": {"mean_conductivity_at_300_K_without_free_carriers_W_per_m_K": {"pure": 452, "1e17 per cm³": 450, "1e18 per cm³": 441, "1e19 per cm³": 382, "1e20 per cm³": 229, "1e21 per cm³": 92.1}, "defects_per_cm3_that_lower_it_by": {"a tenth": 5.5e+18, "half": 1e+20}, "with_1e20_defects_per_cm3": {"fall_at_300_K_percent": 49, "added_thermal_resistivity_at_300_K_m_K_per_kW": 2.2, "conductivity_at_300_K_with_part_of_the_scattering_W_per_m_K": {"the change of the bonds alone, as if the guest had no mass": 236}, "other_conductivities_W_per_m_K": {"at 200 K": {"pure": 903, "with_defects": 383}, "at 400 K": {"pure": 297, "with_defects": 169}, "at 600 K": {"pure": 177, "with_defects": 116}, "with boundaries that limit free paths to 20 nm, at 300 K": {"pure": 34.1, "with_defects": 29.0}, "with boundaries that limit free paths to 100 nm, at 300 K": {"pure": 105, "with_defects": 70.5}, "with boundaries that limit free paths to 1000 nm, at 300 K": {"pure": 272, "with_defects": 138}}, "below_which_half_of_the_heat_is_carried_by_relaxation_times_at_300_K": {"frequency_THz": {"pure": 5.7}, "free_path_nm": {"pure": 540}}, "mean_scattering_rates_of_phonons_at_300_K_per_ns": {"1.5 THz": {"by_the_defects": 0.043, "by_their_bonds_alone": 0.11, "in_the_pure_crystal": 2.3}, "2 THz": {"by_the_defects": 0.094, "by_their_bonds_alone": 19, "in_the_pure_crystal": 4.8}, "3 THz": {"by_the_defects": 0.57, "by_their_bonds_alone": 3.6, "in_the_pure_crystal": 7.2}, "4 THz": {"by_the_defects": 4.9, "by_their_bonds_alone": 4.3, "in_the_pure_crystal": 6.8}, "6 THz": {"by_the_defects": 34, "by_their_bonds_alone": 33, "in_the_pure_crystal": 15}, "8 THz": {"by_the_defects": 67, "by_their_bonds_alone": 79, "in_the_pure_crystal": 36}}}, "the_guest's_neighbours": [{"to": "1 B", "distance_Å": 1.5, "stretching_constant_eV_per_Å2": 7.8}, {"to": "1 P", "distance_Å": 1.65, "stretching_constant_eV_per_Å2": 12.0}, {"to": "1 P", "distance_Å": 2.39, "stretching_constant_eV_per_Å2": 5.4}, {"to": "1 B", "distance_Å": 2.46, "stretching_constant_eV_per_Å2": 4.2}, {"to": "1 B", "distance_Å": 2.61, "stretching_constant_eV_per_Å2": 3.1}], "principal_stiffnesses_against_moving_that_atom_alone_eV_per_Å2": {"F": [1.6, 5.7, 34.6]}}, "HSE06": {"no_result": "In r²SCAN the defect relaxed to different structures in the two supercells, with an atom 0.31 Å apart, so the small supercell's force constants in HSE06 can't be corrected for its size."}, "PBEsol": {"no_result": "Its distortion in PBEsol is much like r²SCAN's, but turned or mirrored. So the force constants that PBEsol takes from r²SCAN don't fit its own, and no values are given."}}, "structure": {"host": {"cell_in_Å": {"r²SCAN": {"a": 4.532}, "HSE06": {"a": 4.516}, "PBEsol": {"a": 4.521}}, "sites_in_r²SCAN": [["B", "4a", 0.0, 0.0, 0.0], ["P", "4c", 0.25, 0.25, 0.25]], "starting_structure": "a measured one from the Crystallography Open Database"}, "the_guest's_place_in_r²SCAN_as_fractions_of_the_cell": [0.687, 0.065, 0.609], "nearby_atoms_in_r²SCAN_in_Å_from_the_guest_with_x_along_a_and_y_in_the_plane_of_a_and_b": [["F", 0.0, 0.0, 0.0], ["B", -1.13, -0.6, -0.79], ["P", 0.6, 1.18, 0.98], ["P", 0.22, -1.58, -1.78], ["B", 1.53, -0.22, 1.91], ["B", 1.5, 2.08, -0.44], ["P", -2.08, -1.51, 0.61], ["P", -2.05, 0.83, -1.69], ["B", -0.85, 2.03, 1.83], ["B", 1.38, -2.55, -0.51], ["P", 2.54, -1.39, 0.64], ["B", 1.38, -0.3, -2.76], ["P", 2.53, 0.84, -1.59], ["B", -0.85, -2.54, 1.75], ["P", 0.29, -1.39, 2.91], ["B", -0.84, 1.96, -2.75]]}, "notes": {"on all the methods": ["These values are for this defect alone, spread at random, with no clusters or precipitates. The higher concentrations may be far more than the crystal can dissolve.", "A charged defect comes with free carriers or with other defects that balance its charge, and their own scattering is left out, as is any heat that carriers conduct. For a shallow dopant, the free carriers can scatter more than the dopant does.", "Spin–orbit coupling is left out.", "In r²SCAN, the added resistivity at 1e20 per cm³ changes by under 0.1% without the finest mesh of wavevectors, by relaxation times.", "In the small supercell, one k-point leaves a force of up to 0.15 eV/Å in r²SCAN on the structure that was relaxed with several. So the defect feels its periodic images strongly there, and the other methods' differences from r²SCAN are less sure.", "In the small supercell, r²SCAN's relaxation had first stopped on a saddle point, as its force constants showed. Pushed off that and relaxed again, it ended 0.004 eV lower, and that is the structure used.", "The pure crystal's own force constants and scattering rates were calculated once beforehand, in 77 core-hours, which the runs below leave out.", "VASP prints its BRMIX warning once in a charged cell's first, rough run, since that starts from neutral atoms' density. That one is harmless."], "on r²SCAN": ["The guest is held so loosely that it would move by 0.56 Å (root mean square) along its softest direction at 300 K, against 0.05 Å in the pure crystal. Harmonic force constants describe that poorly, so these values are rough.", "So only the large supercell's force constants are used."]}, "run_times": ["r²SCAN relaxation in VASP, 2 runs (65 atoms): 410 to 763 s each on 32 vCPUs (AMD EPYC).", "r²SCAN relaxation in VASP, 5 runs (65 to 217 atoms): 40 to 1,812 s each on 16 vCPUs (AMD EPYC, Intel Xeon).", "r²SCAN force constants in VASP, 11 runs (65 to 217 atoms): 723 to 2,157 s each on 16 vCPUs (AMD EPYC, Intel Xeon).", "the change in the force constants, and the supercell's stability, 5 runs: 1 to 2 s each on 4 vCPUs (AMD EPYC, Intel Xeon).", "the T-matrix, and the Boltzmann equation in phono3py: 272 s on 16 vCPUs (Intel Xeon).", "the scattering's phase shifts, for any resonances: 89 s on 16 vCPUs (AMD EPYC).", "HSE06 relaxation in VASP (65 atoms): 524 s on 16 vCPUs (AMD EPYC).", "HSE06 force constants in VASP, 2 runs (65 atoms): 1,208 to 2,760 s each on 16 vCPUs (AMD EPYC, Intel Xeon).", "PBEsol relaxation in VASP (65 atoms): 75 s on 16 vCPUs (AMD EPYC).", "PBEsol force constants in VASP (65 atoms): 367 s on 16 vCPUs (AMD EPYC)."]}